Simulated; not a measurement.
{"formula": "CuScGeTe3", "space_group": "Cmcm", "property": "relaxed structure and formation energy", "method": {"name": "r²SCAN+rVV10", "program": "dft", "known_error": "On layered crystals in our tests, it missed measured formation enthalpies by 0.08 eV per atom and volumes by 1.9% on average. Its competing phases and elements may have used any of our builds. Put on one zero, their energies agreed within 0.13 meV per atom in nine of ten, but about one magnetic run in fifty ended in another state."}, "notes": ["The values with spin–orbit coupling rest on a further run, with no atom moved. All the others leave it out.", "The hull is built from a list of measured and predicted phases of these elements, in the same method. Most of those were relaxed by a learned potential and then loosely by DFT, which in a few left the potential's cell as it was.", "In our tests the cohesive energies of 22 transition metals missed by 0.4 eV per atom on average, and a compound carries its elements' errors in proportion.", "The states at the Fermi level are averaged over about 0.1 eV.", "A label such as Te1 counts that element's sites, in the structure's order.", "Our list of phases has no other structure of this formula, so none was compared.", "r²SCAN+rVV10 puts Cu's and Ag's filled d levels too high, so such a compound's gap is typically 0.6 to 1.1 eV too narrow, and can close."], "caution": "Some of these results are doubtful; see the notes after them.", "values": {"formation_energy_eV_per_atom": -0.539, "energy_above_hull_meV_per_atom": 118, "cohesive_energy_eV_per_atom": 3.86, "band_gap_eV": 0.0, "states_at_fermi_level_per_eV_per_atom": 0.12, "unenhanced_sommerfeld_coefficient_mJ_per_K2_per_mol_of_atoms": 0.28, "density_g_per_cm3": 5.99, "volume_Å3_per_atom": 26.05, "magnetic_order": "none", "formation_energy_with_spin_orbit_eV_per_atom": -0.532, "band_gap_with_spin_orbit_eV": 0.0, "states_at_fermi_level_with_spin_orbit_per_eV_per_atom": 0.13, "dimensions_of_bonding": 2, "is_polar": false, "nearest_neighbours_Å": {"Cu–Te": 2.61, "Cu–Ge": 2.8, "Sc–Te": 2.92}, "neighbours": {"Cu": "4 Te (2 at 2.61 and 2 at 2.62 Å), 2 Ge at 2.80 Å and 4 Sc at 3.42 Å [CuTe₄ tetrahedron, angles 100 to 112°]", "Sc": "6 Te (4 at 2.92 and 2 at 2.94 Å) and 4 Cu at 3.42 Å [ScTe₆ octahedron, angles 85 to 95°]", "Ge": "2 Cu at 2.80 Å and 4 Te at 2.97 Å [GeTe₄, all to one side, with angles of 85, 93 and 162°]", "Te1": "2 Cu at 2.61 Å (100° apart) and 2 Sc at 2.94 Å", "Te2": "1 Cu at 2.62 Å, 2 Sc at 2.92 Å and 2 Ge at 2.97 Å"}, "shortest_distances_of_other_pairs_Å": {"Sc–Ge": 3.71}, "lowest_mixture_of_other_formulas": [{"formula": "Cu3GeTe4", "space_group": "I-42m", "share_of_atoms": 0.444, "formation_energy_eV_per_atom": -0.117, "structure_is_by_analogy": true}, {"formula": "Sc2Te3", "space_group": "Fddd", "share_of_atoms": 0.417, "formation_energy_eV_per_atom": -1.442, "structure_is_from": "the Materials Project"}, {"formula": "Ge", "share_of_atoms": 0.083}, {"formula": "GeTe", "space_group": "R-3m", "share_of_atoms": 0.056, "formation_energy_eV_per_atom": -0.069, "structure_is_from": "Alexandria"}], "energy_above_that_mixture_meV_per_atom": 118}, "structure": {"cell": {"a": 4.006, "b": 14.348, "c": 10.88}, "sites": [["Cu", "4c", 0, 0.4614, 0.25], ["Sc", "4a", 0, 0, 0], ["Ge", "4c", 0, 0.8247, 0.25], ["Te", "4c", 0, 0.0786, 0.25], ["Te", "8f", 0, 0.357, 0.0524]], "relaxed_in": "r²SCAN+rVV10", "before_relaxation": {"source": "a calculated one from the Open Quantum Materials Database", "space_group": "Cmcm", "cell": {"a": 4.043, "b": 14.072, "c": 10.619}, "sites": [["Cu", "4c", 0, 0.4736, 0.25], ["Sc", "4a", 0, 0, 0], ["Ge", "4c", 0, 0.7794, 0.25], ["Te", "4c", 0, 0.0935, 0.25], ["Te", "8f", 0, 0.3539, 0.0611]]}}, "notes_on_the_results": {"notes": ["DFT reaches this structure both by itself and after a learned potential has taken the relaxation's first steps. No distortion of lower symmetry was looked for, except any that an order of spins or orbitals brings, so the crystal may be unstable against one.", "The crystal's relaxation moved far from the starting structure.", "Through its 4 Te, Cu shares edges with 4 Sc and 2 Ge, and corners with 2 Cu (Cu–Te–Cu 100°). Through its 6 Te, Sc shares edges with 4 Cu, 2 Sc and 2 Ge, and corners with 2 Sc (Sc–Te–Sc 135°) and 4 Ge. Through its 4 Te, Ge shares edges with 2 Cu, 2 Sc and 2 Ge, and corners with 4 Sc.", "The strongest bonds, judged by their lengths, form layers, and the shortest contact between those is Te–Te at 3.84 Å.", "The formation energy is relative to fcc Cu, hcp Sc (ferromagnetic in r²SCAN+rVV10, unlike the real metal; the moments lower that metal by about 40 meV per Sc atom), diamond Ge and trigonal Te.", "No lower state came from starting with parallel spins.", "It has no gap, as the valence and conduction bands overlap, by at least 0.45 eV.", "With spin–orbit coupling it has no gap, as the valence and conduction bands overlap by at least 0.50 eV. Without it there is none, as they overlap by at least 0.45 eV. The two overlaps come from different k-points, so a change in them needn't all be the coupling's."]}, "run_times": {"relaxation_and_ground_state": ["The learned potential PET-MAD, first guess at the structure, which DFT may not use (12 atoms): 11 s on 4 vCPUs (AMD EPYC).", "r²SCAN+rVV10 single point, 3 runs (12 atoms): from 17 s (120 k-points, light settings) to 24 s (48 k-points, spin-polarised) on 4 vCPUs (AMD EPYC), summing to 61 s.", "r²SCAN+rVV10 single point, 2 runs (12 atoms, 120 k-points, spin-polarised, light settings): 11 s each on 16 vCPUs (AMD EPYC).", "r²SCAN+rVV10 relaxation, 4 runs (12 atoms): from 12 s (81 k-points, 5 steps) to 23 s (144 k-points, 8 steps) on 16 vCPUs (AMD EPYC), summing to 69 s.", "r²SCAN+rVV10 single point with band energies, 3 runs (12 atoms, 180 k-points): from 11 s (bands at 22 k-points) to 38 s (bands at 444 k-points) on 16 vCPUs (AMD EPYC), summing to 67 s.", "r²SCAN+rVV10 single point with density of states (12 atoms, 81 k-points, 648-point k-mesh for the density of states): 15 s on 16 vCPUs (AMD EPYC).", "r²SCAN+rVV10+SOC single point with density of states (12 atoms, 81 k-points, 648-point k-mesh for the density of states): 54 s on 16 vCPUs (AMD EPYC).", "r²SCAN+rVV10+SOC single point with band energies (12 atoms, 81 k-points, bands at 14 k-points): 19 s on 16 vCPUs (AMD EPYC).", "Together these used 70 vCPU-minutes."]}}